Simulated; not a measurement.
{"formula": "CuGaOS", "space_group": "P2_1/c", "property": "point defect", "of": {"defect": "Mg on Ga's site"}, "method": {"name": "HSE06 supercell at one k-point, with the atoms held where r²SCAN left them after a search in PBEsol, and corrected for its size", "program": "VASP 6.6.1, with our DFT code for the band gap and the permittivities, and pydefect 0.10.1 for the correction"}, "notes": ["Charges from +1 to −1 were calculated, in a supercell of 64 atoms whose images lie 10.5 Å apart. There, at one mean-value k-point, away from Γ, VASP relaxed eight defect structures with PBEsol, and then, with r²SCAN, the best at each charge that the defect held. A relaxation stops, often at its first step in the second functional, once it is predicted to gain under 4 meV more in the first or 8 meV in the second, and that gain is counted. One that runs out of steps may have up to 50 meV left. The size correction (after Kumagai and Oba) uses a static permittivity of 8.4 to 11.0 by axis, from our DFT code's perturbation theory with r²SCAN. That functional gives this crystal a direct gap of only 0.44 eV, so the permittivity is a rough one, from a coarse k-mesh that avoids the points of high symmetry.", "Only the nearest neighbours are listed, so longer bonds may be left out.", "The remaining notes are on the crystal's structure and ground state.", "r²SCAN puts Cu's and Ag's filled d levels too high, so such a compound's gap is typically 0.6 to 1.1 eV too narrow, and can close."], "caution": "Some of these results are doubtful; see the notes after them.", "structure": {"cell": {"a": 8.685, "b": 5.255, "c": 5.884, "beta": 86.36}, "sites": [["Cu", "4e", 0.0231, 0.2452, 0.4938], ["Ga", "4e", 0.3911, 0.0846, 0.6725], ["O", "4e", 0.468, 0.1907, 0.3785], ["S", "4e", 0.1461, 0.5139, 0.2384]], "relaxed_in": "r²SCAN", "starting_structure": "a calculated one from the Open Quantum Materials Database"}, "values": {"host_band_gap_eV": 1.34, "stable_charges": [0, -1], "transition_levels": [{"charges": "0/-1", "above_valence_band_eV": null, "below_conduction_band_eV": null}]}, "ground_state": {"method": "r²SCAN", "program": "our DFT code", "energy_above_hull_meV_per_atom": 90, "magnetic_order": "none"}, "notes_on_the_results": {"notes": ["VASP then ran HSE06 on two of the defect's structures and on the perfect cell, with the atoms held. Those are the states that were stable in r²SCAN or might become so, and the hybrid hasn't tested any other charge. The valence-band top is the perfect cell's highest level, moved by r²SCAN's step from its k-point to the true top, and the gap of 1.3 eV is HSE06's by our DFT code.", "A carrier is widely spread in the hybrid. In so small a cell its exchange with itself and the size correction then make its level too deep, so that isn't settled. In our tests such acceptors came out 0.15 to 0.35 eV deeper than measured.", "As the Fermi level rises through the gap, the defect's charge goes from 0 to −1. (0/−1) isn't settled, and came out 0.39 eV above the valence-band top and 0.95 eV below the conduction-band bottom. No positive state was found to be stable in the gap.", "Counting from the valence-band top, the study from r²SCAN's energies, in the same gap, has (0/−1) shallow, about 0.13 eV from the valence-band top by a hydrogen-like model.", "At a charge of −1, it has 3 O at 1.90 to 1.96 Å and 1 S at 2.37 Å, where Ga had 3 O at 1.85 to 1.91 Å and 1 S at 2.20 Å. At a charge of 0, with one unpaired electron and 51% of the atoms' spin on five Cu and three S, it has 3 O at 1.89 to 1.95 Å and 1 S at 2.34 Å, where Ga had 3 O at 1.85 to 1.91 Å and 1 S at 2.20 Å.", "At a charge of 0 a carrier has a wide orbital, which in so small a cell gains up to 0.12 eV too much by exchange with itself, so it may be bound that much less."], "on_the_method": {"known_error": "Only two deep acceptors' levels were checked, which were 0.06 and 0.13 eV deeper than measured."}}, "run_times": {"this_property": ["Our DFT code, r²SCAN single point (16 atoms, 36 k-points): 6 s on 4 vCPUs (AMD EPYC 9R45).", "Our DFT code, HSE06 single point (16 atoms, 75 k-points): 1.7 min on 16 vCPUs (Intel Xeon).", "Our DFT code, r²SCAN single point with band energies (16 atoms, 80 k-points, bands at 4 k-points): 20 s on 4 vCPUs (Intel Xeon).", "Our DFT code, r²SCAN DFPT permittivity and Born charges with their ground state (16 atoms, 32 k-points): 90 s on 16 vCPUs (AMD EPYC).", "Our DFT code, r²SCAN DFPT Γ-point phonons with their ground state (16 atoms, 32 k-points): 19 min on 16 vCPUs (Intel Xeon).", "pydefect, finite-size charge corrections, 8 runs: 2 to 3 s each on 4 vCPUs, summing to 19 s.", "Its runs, timed or not, include those on the perfect crystal, and the semilocal search for the defect's structures."]}}